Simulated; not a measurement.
{"formula": "CsIn2Cl3", "space_group": "Pmc2_1", "property": "spin–orbit splittings at the band edges", "method": {"name": "r²SCAN with spin–orbit coupling", "program": "dft", "known_error": "In our tests on 11 semiconductors with no atom heavier than tellurium, r²SCAN's split-off energies were typically 5% under the measured ones (in Carrier and Wei, arXiv:cond-mat/0403409), while its gaps are usually too narrow, and its spin splittings have had only one test against measurement (Sakano et al., arXiv:1205.3005)."}, "notes": ["The bands, and so the gap, were made self-consistent with spin–orbit coupling, with no atom moved.", "Coordinates of k are in the reciprocal axes of the conventional cell.", "The remaining notes are on the crystal's structure and ground state.", "The gap of a halide in r²SCAN+rVV10 is typically 25 to 35% too narrow, by our tests."], "values": {"r²SCAN_gap_without_the_coupling_eV": 1.91, "r²SCAN_gap_with_the_coupling_eV": 1.89, "valence_top_at": "near k = (0.12, 0, 0)", "conduction_bottom_at": "zone-boundary point k = (0.5, 0.5, 0)", "valence_spin_splitting_meV": 7, "conduction_spin_splitting_meV": 0, "conduction_spin_splitting_coefficient_α_eV_Å": 0.05}, "structure": {"cell": {"a": 4.225, "b": 11.009, "c": 8.406}, "sites": [["Cs", "2a", 0, 0.1006, 0], ["In", "2a", 0, 0.2836, 0.4653], ["In", "2b", 0.5, 0.4856, 0.9238], ["Cl", "2a", 0, 0.3962, 0.1221], ["Cl", "2b", 0.5, 0.115, 0.3297], ["Cl", "2b", 0.5, 0.2743, 0.7691]], "relaxed_in": "r²SCAN+rVV10", "starting_structure": "a calculated one from the Alexandria database"}, "ground_state": {"method": "r²SCAN+rVV10", "program": "dft", "energy_above_hull_meV_per_atom": 92, "magnetic_order": "none"}, "notes_on_the_results": {"notes": ["Without the coupling, neither edge is a threefold level that lies clear of the other bands, so no split-off energy is given.", "Spins at the valence edge: the band's two branches lie 7.4 meV apart. The edge lies 0.186 Å⁻¹ from Γ, where time reversal makes them meet, and 21 meV higher than the band there. That is more than the splitting, so the edge has been moved by something else, and no linear coefficient describes it.", "Spins at the conduction edge: the band's two branches lie within 1 meV of each other. Near the zone-boundary point k = (0.5, 0.5, 0) they part by 2αk, with a linear coefficient α of 0.05 eV Å across [0 0 1] and next to nothing along it. The spins turn the opposite way to k as k goes round the point, in Dresselhaus's pattern. Their component along any one axis makes up at most 53% of their squared length, with each direction of k weighted by its splitting squared. Rashba's pattern makes up 0% of the spins' squared length, with the same weights."]}, "run_times": {"this_property": ["r²SCAN single point, 2 runs (12 atoms): 14 s (30 k-points) and 28 s (120 k-points) on 4 vCPUs (Intel Xeon).", "r²SCAN single point with band energies (12 atoms, 30 k-points, bands at 67 k-points): 11 s on 16 vCPUs (Intel Xeon).", "r²SCAN single point with band energies (12 atoms, 30 k-points, bands at 22 k-points): 23 s on 4 vCPUs (Intel Xeon).", "r²SCAN+SOC single point with band energies (12 atoms, 30 k-points, with a search for the band edges over many further k-points): 39 s on 16 vCPUs (AMD EPYC).", "Together these used 18 vCPU-minutes."]}}